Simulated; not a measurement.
{"formula": "KBePaS4", "space_group": "P2_1/m", "property": "relaxed structure and formation energy", "method": {"name": "r²SCAN", "program": "dft", "known_error": "On compounds of Pa to Cm in our tests, with or without rVV10, it missed over 50 measured formation enthalpies by 0.07 to 0.08 eV per atom and 147 volumes by 2.2% on average. Its competing phases and elements may have used any of our builds. Put on one zero, their energies agreed within 0.13 meV per atom in nine of ten, but about one magnetic run in fifty ended in another state."}, "notes": ["A learned potential took the relaxation's first steps, and DFT finished it. No distortion of lower symmetry was looked for, except any that an order of spins or orbitals brings, so the crystal may be unstable against one.", "The values with spin–orbit coupling rest on a further run, with no atom moved. All the others leave it out. With Pa to Cm we haven't tested the coupling's effect on the formation energy against measurement, and it can differ much between functionals and between programs.", "The hull is built from a list of measured and predicted phases of these elements, in the same method. Most of those were relaxed by a learned potential and then loosely by DFT, which in a few left the potential's cell as it was.", "In our tests the cohesive energies of Th to Cm missed by up to 1 eV per atom.", "A label such as S1 counts that element's sites, in the structure's order.", "The formation energy is relative to bcc K, hcp Be, tetragonal Pa and orthorhombic S₈.", "Our list of phases has no other structure of this formula, so none was compared.", "Few compounds of Pa have been made, so a missing competing phase is likelier than usual.", "Protactinium has no stable isotope, so this crystal is radioactive.", "The gap in r²SCAN is typically 20 to 30% too narrow, by our tests.", "With spin–orbit coupling a gap in r²SCAN is usually too narrow, so it needn't be nearer the real one than the gap without."], "structure": {"cell": {"a": 6.178, "b": 6.36, "c": 8.643, "beta": 108.83}, "sites": [["K", "2e", 0.2432, 0.25, 0.4436], ["Be", "2e", 0.7215, 0.25, 0.8337], ["Pa", "2e", 0.26, 0.25, 0.9424], ["S", "2e", 0.9129, 0.25, 0.675], ["S", "2e", 0.9354, 0.25, 0.0769], ["S", "4f", 0.4918, 0.5031, 0.7976]], "relaxed_in": "r²SCAN", "before_relaxation": {"source": "a calculated one from the Alexandria database", "space_group": "P2_1/m", "cell": {"a": 6.182, "b": 6.367, "c": 8.763, "beta": 108.71}, "sites": [["K", "2e", 0.2382, 0.25, 0.4427], ["Be", "2e", 0.7222, 0.25, 0.8373], ["Pa", "2e", 0.2603, 0.25, 0.9432], ["S", "2e", 0.9123, 0.25, 0.6792], ["S", "2e", 0.9352, 0.25, 0.0769], ["S", "4f", 0.4919, 0.5035, 0.7999]]}}, "values": {"formation_energy_eV_per_atom": -1.604, "energy_above_hull_meV_per_atom": 43, "cohesive_energy_eV_per_atom": 4.87, "band_gap_eV": 1.21, "gap_is_direct": true, "least_direct_gap_eV": 1.21, "density_g_per_cm3": 4.21, "volume_Å3_per_atom": 22.96, "magnetic_order": "none", "formation_energy_with_spin_orbit_eV_per_atom": -1.612, "band_gap_with_spin_orbit_eV": 1.01, "least_direct_gap_with_spin_orbit_eV": 1.01, "dimensions_of_bonding": 3, "is_polar": false, "nearest_neighbours_Å": {"Be–S": 2.08, "Pa–S": 2.6, "K–S": 3.13}, "neighbours": {"K": "9 S (8 at 3.13 to 3.42 and 1 at 3.97 Å) and 1 Be at 3.70 Å [2 more S at 4.62 Å]", "Be": "4 S (1 at 2.08, 1 at 2.09 and 2 at 2.10 Å) [BeS₄ tetrahedron, angles 100 to 114°]", "Pa": "8 S (6 at 2.60 to 2.76 and 2 at 3.39 Å) and 2 Be at 3.15 and 3.28 Å [1 more S at 3.95 Å]", "S1": "1 Be at 2.08 Å, 1 Pa at 2.60 Å and 4 K (1 at 3.29, 2 at 3.38 and 1 at 3.97 Å)", "S2": "1 Be at 2.09 Å, 3 Pa (1 at 2.62 and 2 at 3.39 Å) and 1 K at 3.13 Å", "S3": "1 Be at 2.10 Å, 2 Pa at 2.71 and 2.76 Å and 2 K at 3.36 and 3.42 Å"}, "lowest_mixture_of_other_formulas": [{"formula": "KPaS3", "space_group": "R-3", "share_of_atoms": 0.714, "formation_energy_eV_per_atom": -1.817, "structure_is_by_analogy": true}, {"formula": "BeS", "space_group": "F-43m", "share_of_atoms": 0.286, "formation_energy_eV_per_atom": -1.222, "structure_is_from": "the Materials Project"}], "energy_above_that_mixture_meV_per_atom": 43}, "notes_on_the_results": {"notes": ["Through its 4 S, Be shares edges with 4 Pa. Through its 8 S, Pa shares edges with 4 Be and 4 Pa, and corners with 2 Pa. That count leaves out K.", "No moments survive from a start with parallel spins.", "The band gap is direct, at Γ."]}, "run_times": {"relaxation_and_ground_state": ["The learned potential PET-MAD, first guess at the structure, which DFT may not use (14 atoms): 10 s on 4 vCPUs (Intel Xeon).", "r²SCAN single point, 3 runs (14 atoms): from 11 s (24 k-points) to 29 s (120 k-points) on 4 vCPUs (Intel Xeon), summing to 64 s.", "r²SCAN relaxation (14 atoms, 30 k-points, 6 steps): 11 s on 16 vCPUs (Intel Xeon).", "r²SCAN single point with band energies (14 atoms, 30 k-points, bands at 75 k-points): 11 s on 16 vCPUs (Intel Xeon).", "r²SCAN single point with band energies (14 atoms, 30 k-points, bands at 20 k-points): 16 s on 4 vCPUs (Intel Xeon).", "r²SCAN+SOC single point with band energies, 2 runs (14 atoms, 24 k-points): 11 s (bands at 11 k-points) and 24 s (with a search for the band edges over many further k-points) on 16 vCPUs (Intel Xeon).", "Together these used 21 vCPU-minutes."]}}